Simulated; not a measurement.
{"formula": "BaAl2GeO6", "space_group": "C2/c", "property": "orbital make-up of the electronic states", "method": {"name": "r²SCAN, with Löwdin's projections of the states", "program": "our DFT code", "known_error": "In our tests on 61 crystals, our DFT code and VASP agreed within 0.05 eV on a centre and 1 point on a share nine times in ten, but another choice of orbitals often changes a share by 10 to 60% of itself, and typically moves a centre by 0.1 eV, or by 0.3 for an early metal's d and 0.7 for a metal's p."}, "notes": ["Our DFT code projects the states on free atoms' orbitals, made orthogonal by Löwdin's method, and our own script averages over energy, so counts and shares are approximate.", "A shell's centre is the mean energy of the middle 80% of its filled states, over all its element's atoms, and its marks are the means around their 10% and 90% points. Its count includes its share of the bonds, so a formally empty shell has one too.", "What a shell has below the lowest energy that is counted, as in the 2s bands of N, O and F, is left out, so its count can be short.", "Energies are from the valence-band top, and states are counted down to −12 eV, or −17 for Ba 5p and Ge 4s. A shell may have gaps between its marks, so its centre is a mean and needn't be a level. Weight in a distant band can pull a mark far out, and the centre too.", "The shares of the highest filled and the lowest empty state are means over any states that are degenerate with them. Those within 0.3 eV can differ, since a flatter band nearby can outweigh that state.", "The empty d shell of Ba is projected on for the shares, and not for the counts.", "The d shell of Ba is wide enough to take in part of the neighbours' states, so its weight in the filled states can be too high.", "These states are calculated without spin–orbit coupling, which would split Ba 5p.", "The remaining notes are on the crystal's structure and ground state.", "The gap in r²SCAN is typically 20 to 30% too narrow, by our tests."], "caution": "Some of these results are doubtful; see the notes after them.", "values": {"filled_shells": {"Ba 5p": {"electrons_per_atom": 5.9, "centre_eV": -10.11, "lower_mark_eV": -10.2, "upper_mark_eV": -9.2}, "Al 3p": {"electrons_per_atom": 0.7, "centre_eV": -2.95, "lower_mark_eV": -5.5, "upper_mark_eV": -1.3}, "Ge 4s": {"electrons_per_atom": 0.5, "centre_eV": -6.98, "lower_mark_eV": -7.3, "upper_mark_eV": -5.6}, "Ge 4p": {"electrons_per_atom": 1.0, "centre_eV": -3.8, "lower_mark_eV": -5.3, "upper_mark_eV": -2.3}, "O 2p": {"electrons_per_atom": 5.2, "centre_eV": -1.91, "lower_mark_eV": -4.8, "upper_mark_eV": -0.4}}, "shares_within_0.3_eV_of_the_valence_band_top_percent": {"O 2p": 97, "Ba 5d": 1, "the rest": 2}, "shares_within_0.3_eV_of_the_conduction_band_bottom_percent": {"Ge 4s": 12, "O 2p": 9, "Al 3p": 2, "Ge 4p": 1, "Ba 5d": 1, "the rest": 76}, "shares_of_the_highest_filled_state_percent": {"O 2p": 99, "the rest": 1}, "shares_of_the_lowest_empty_state_percent": {"Ge 4s": 11, "O 2p": 6, "Al 3p": 1, "Ge 4p": 1, "the rest": 81}}, "structure": {"cell": {"a": 8.97, "b": 11.464, "c": 5.766, "beta": 108.39}, "sites": [["Ba", "4e", 0, 0.1568, 0.25], ["Al", "8f", 0.2409, 0.4242, 0.1517], ["Ge", "4e", 0, 0.7031, 0.25], ["O", "8f", 0.0478, 0.3709, 0.026], ["O", "8f", 0.1532, 0.2056, 0.7321], ["O", "8f", 0.2019, 0.0135, 0.0861]], "relaxed_in": "r²SCAN", "starting_structure": "a calculated one from the Alexandria database"}, "ground_state": {"method": "r²SCAN", "program": "our DFT code", "energy_above_hull_meV_per_atom": 54, "magnetic_order": "none"}, "notes_on_the_results": {"notes": ["The highest energy at which Ba 5p holds most of the states is −10.00 eV, and the next band begins 2.55 eV above that.", "The rest of the states lies in shells that aren't named, such as most elements' outer s, or in no orbital, as between the atoms. At the conduction-band bottom it is so large that the named shells are a poor description. Most metals' empty p shells aren't projected on, so their neighbours' counts and shares take in part of that weight."]}, "run_times": {"this_property": ["Our DFT code, r²SCAN single point with density of states, 2 runs (20 atoms, 80 k-points, 640-point k-mesh for the density of states): 34 to 40 s each on 16 vCPUs (AMD EPYC).", "Of these, the runs added for the analysis of the shells (methods run: r²SCAN) used 11 vCPU-minutes.", "Of these, the runs added for the analysis of the band edges (methods run: r²SCAN) used 9.1 vCPU-minutes.", "A calculation may also rest on runs that weren't added for it."]}}